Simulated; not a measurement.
{"formula": "CrPd9Al2", "space_group": "P4/mmm", "property": "plasma frequency and Fermi velocity", "method": {"name": "r²SCAN", "program": "The DFT code and BoltzTraP2 26.3.1", "known_error": "In our tests on 28 metals, its plasma frequencies missed the measured ones by 13% in the median and were mostly too high, most of all in the magnets Fe and FeSn, at 1.7 and 2.6 times the measured."}, "notes": ["BoltzTraP2 interpolated the bands from 2736 irreducible k-points. The sums over the Fermi surface are at 300 K, without spin–orbit coupling. The plasma frequency is Drude's, unscreened. All electrons are taken to have one mean free path λ, which isn't calculated. Correlations that make electrons heavier are left out.", "These are the figures of the magnetic order that is given, and can change much with that order.", "The remaining notes are on the crystal's structure and ground state.", "r²SCAN puts the magnetic metals Cr, Fe and Co too low in energy beside many of their compounds, so one that has been made can seem unstable, most of all where that element is among its competing phases.", "r²SCAN can give a metal moments that are too large, or that the real one lacks, and can choose the wrong order."], "values": {"plasma_frequency_eV": 3.19, "rms_fermi_velocity_1e5_m_per_s": 2.79, "resistivity_times_mean_free_path_1e-16_ohm_m2": 15.3, "lowest_plasma_frequency_eV": 2.84, "highest_plasma_frequency_eV": 3.35, "resistivity_times_mean_free_path_along_best_axis_1e-16_ohm_m2": 14.3, "resistivity_times_mean_free_path_along_worst_axis_1e-16_ohm_m2": 17.8}, "structure": {"cell": {"a": 3.889, "c": 11.573}, "sites": [["Cr", "1a", 0, 0, 0], ["Pd", "1c", 0.5, 0.5, 0], ["Pd", "2e", 0, 0.5, 0.5], ["Pd", "2h", 0.5, 0.5, 0.3337], ["Pd", "4i", 0, 0.5, 0.1688], ["Al", "2g", 0, 0, 0.3363]], "relaxed_in": "r²SCAN", "starting_structure": "a calculated one from the Alexandria database"}, "ground_state": {"method": "r²SCAN", "program": "dft", "energy_above_hull_meV_per_atom": 31, "magnetic_order": "antiferromagnetic"}, "notes_on_the_results": {"notes": ["The plasma frequency is 3.35 eV in the ab plane and 2.84 along c, with a root mean square of 3.19. On their own k-mesh, these sums have 0.73 states per eV and atom at the Fermi level.", "The resistivity times λ is 14.3 × 10⁻¹⁶ Ω m² in the ab plane and 17.8 along c, with a harmonic mean of 15.3."]}, "run_times": {"this_property": ["r²SCAN single point with band energies, 33 runs (24 atoms, 294 k-points, spin-polarised): from 42 s (bands at 32 k-points) to 2.0 min (bands at 202 k-points) on 16 vCPUs (AMD EPYC), summing to 53 min.", "BoltzTraP2, band interpolation and Boltzmann transport, 6 runs (24 atoms, 34 bands): from 5 s (32 irreducible k-points) to 71 s (2,736 irreducible k-points) on 4 vCPUs (AMD EPYC), summing to 2.0 min.", "Together these used 14 vCPU-hours."]}}